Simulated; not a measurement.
{"property": "capture of carriers at a defect's level", "host": "bixbyite In₂O₃", "formula": "In2O3", "space_group": "Ia-3", "defect": "Si on a site of In next to a vacancy of In", "symbol": "Si_In–v_In", "level": "(-1/-2)", "lies_on": "site 1 of In's 2 kinds (6 O at a mean 2.18 Å in the crystal) and site 2 of In's 2 kinds (6 O at a mean 2.19 Å in the crystal)", "series": ["Capture at the levels of Si_In–v_In in bixbyite In₂O₃", "Capture at the (-1/-2) level of Si_In in bixbyite In₂O₃, alone and with a neighbouring defect", "Capture at the (-1/-2) level of v_In in bixbyite In₂O₃, alone and with a neighbouring defect"], "method": "Every value is calculated by DFT, and not measured, in our plane-wave PAW DFT code. Each is under its method's name: the screened hybrid HSE06; DD-r²SCAN, which is r²SCAN with a share of 1/ε∞ = 0.232 of unscreened exact exchange; the middle-range hybrid HISS; or plain r²SCAN, whose gap is too narrow. The cell has 160 sites, on r²SCAN's lattice, with one mean-value k-point and smooth cutoffs centred on 510 eV (HSE06 and HISS) and 540 eV (DD-r²SCAN and r²SCAN). Each charge's start came from a search of many sites, shapes and spins in r²SCAN and HSE06, on an earlier build. HSE06 relaxed those starts. To find two states that a downhill path joins, one charge's structure is then given the other charge and relaxed. Each method relaxed both states at those spins, and followed each along the line through the minima, with closed shells kept unpolarised. Lower electronic states were searched for at both minima's structures, and not at the other points. The points take a looser SCF tolerance than the default, which moved a test's energy by under 0.2 meV. Where the carrier leaves its orbital on the defect, the difference of the two curves is extended as a straight line. Levels have Kumagai and Oba's correction (Phys. Rev. B 89, 195205), and count from that method's own band edges. The ions beyond the cell are added, as a second vibration that a point charge displaces, to the relaxation energies, Huang–Rhys factors, light, barriers and cross-sections. Cross-sections follow Alkauskas, Yan and Van de Walle (Phys. Rev. B 90, 075202), on each method's anharmonic curves. All take HSE06's electron–phonon coupling with the bands within 26 meV of the edge, uncorrected for the cell's charge, and a point charge's Sommerfeld factor at HSE06's harmonic mean mass. That analysis is by our own code. There is no spin–orbit coupling, dispersion term, vibrational entropy or narrowing of the gap by vibrations.", "lab_check": {"result": "This kind missed most of the marks that were set before it was compared with measurements. Only its levels passed. The figures are HSE06's, mostly for Si, Ge and GaN, and no gate oxide or silicon nitride was checked.", "levels": "Passed in HSE06 and DD-r²SCAN, and missed in the other two. 55 of 57 were found, and missed by 0.13 eV on average (10% of the gap), and by up to 0.67. DD-r²SCAN's missed by 0.13, HISS's by 0.18 and r²SCAN's by 0.28. Differences within a host missed by 0.14 eV, which is 90% of their mean size, though those over 0.2 eV had the right sign in 93% of pairs. The only three in oxides (Ga₂O₃ and ZnO) were all about 0.4 eV too shallow (34 to 71% of their depth). HSE06's gaps of GaN and AlN are 8% too narrow, and the other hybrids' 5 to 16% too wide. Oxides' gaps may be further off.", "relaxation_energies": "Missed. 20 were too large by 0.17 eV on average (53% of the measured mean), as an offset and not a factor, and the other hybrids' were larger still. In GaN about 0.07 eV of that comes from how the measured ones are defined. Changes within a host were good to 28%, and those over 0.1 eV had the right sign in 96% of pairs. Ten phonon energies were 37% too low, largely as they leave out the ions beyond the cell.", "light": "Missed. All 16 energies were too low, by 0.45 eV on average (17%; DD-r²SCAN's missed by 12% and HISS's by 11%) and by up to 1.3 in ZnO, though changes over 0.2 eV within a host all had the right sign. Ten widths in GaN were within 11% on average, but their order was unreliable.", "cross_sections": "Missed badly. 30 of 44 got a value. The 16 that release under three times their relaxation energy were off by a median factor of 10, and by up to 10⁵. The other 14 were off by a median factor of about 6,000, and by up to 10¹⁰ or more, nearly all too low, as were all 7 at attractive centres.", "barriers": "Missed. The cross-sections' own had a value for only 11, which missed by 0.02 eV on average, or as much as their size. Of the 16 classical barriers on the curves, 8 were under 0.1 eV, and the rest were 0.12 to 2.3 eV. So a high barrier or a small cross-section here doesn't show that the real capture is slow."}, "known_error": "A random sample, of 69 levels of 25 defects, was repeated in HSE06 in a cell about twice as large, at one k-point. In gaps over 2 eV the levels moved by 0.3% of the gap on average, the relaxation energies by 1.5% of their mean and the barriers by 5% of theirs. In narrower gaps those were 1.3%, 7% and 27%, the last mostly in a few cases. Cross-sections typically moved under twofold, but at worst by over 10⁵ (in Ge). By the later, fuller set of those repeats, about one in nine distances between the minima, and one in seven Huang–Rhys factors, moved by 10% or more. Searching 26 crossings in all coordinates changed their barriers by about 20% of their mean, and lowered 5 by over 0.1 eV. In a small cell, VASP's HSE06 repeated 172 sums of the two relaxation energies to 0.3% of their mean in the wider gaps, and to 0.5% in the narrower. In one more it ended in another electronic state, and was 55% higher. A barrier that rests on an extended curve is rough. Searching 61 defects again, with three times the random moves, found a lower state at 7 of their 183 stable charges (4%).", "definitions": "Q is the mass-weighted distance along the straight line from the higher charge's minimum (x = 0) to the lower's (x = 1). A charge's relaxation energy is its energy at the other's structure above its own minimum. Its phonon energy is from the cell's curvature along Q about that minimum, and its Huang–Rhys factor counts the phonons in its relaxation. A barrier on the curves is the least classical energy at which the two states meet, with the carrier at its band's edge. Tunnelling or a crossing off the line can make a real activation energy far lower, and a repulsive centre's field adds to it. Marcus's is (released − λ)²/4λ, for the mean relaxation energy λ, where the two are within twofold. A capture is inverted if it releases more than the final charge's relaxation energy. Light's energies are vertical ones, between the level and that band's edge. They're given where they lie in the gap and both charges keep the carrier on the defect, and don't show that it glows. A width is at half height, for a Gaussian. It takes one vibration along the line for all those in the cell, and so is narrower than they would give wherever soft and stiff ones both take part. A cross-section is for direct capture by many phonons alone, into one final structure, and is the coefficient over √(3kT/m), with the density-of-states mass. It leaves out capture through excited or hydrogen-like states, other vibrations, Auger capture and light, so a real one can be far larger. The carrier is taken to be in its band, though many oxides trap holes by themselves. A host's atom between the sites, with an empty site beside it, has sometimes just swung aside by about 1 Å, with its bonds whole. A small v is a vacancy.", "notes_with_values_in_HSE06_unless_they_name_another_method": ["In this host HSE06 traps a hole with no defect, about 0.12 eV from its band's edge. So a defect binds one only by as much as its level is deeper than that.", "Some of these results are doubtful; see the notes after them."], "band_gap_eV": {"HSE06": 2.6, "DD-r²SCAN": 3.52, "HISS": 3.55, "r²SCAN": 1.67}, "level_above_valence_band_eV": {"HSE06": 1.57, "DD-r²SCAN": 2.12, "HISS": 2.05, "r²SCAN": 0.92}, "distance_between_the_minima_u½Å": {"HSE06": 4.73, "DD-r²SCAN": 4.96, "HISS": 5.2, "r²SCAN": 4.18}, "longest_move_of_an_atom_Å": {"HSE06": 0.63, "DD-r²SCAN": 0.65, "HISS": 0.66, "r²SCAN": 0.56}, "part_of_each_relaxation_energy_from_ions_beyond_the_cell_eV": 0.22, "states": [{"charge": -1, "net_spin_μB": 1, "structure_in_HSE06": "One O lies between the sites, with 1 Si at 1.64 Å, 1 In at 2.14 Å and 3 O at 2.20 to 2.70 Å. One Si lies 0.51 Å from a 6-fold site of In, with 4 O at 1.62 to 1.69 Å. A 6-fold site of In is empty, 3.12 Å from the O and 3.42 Å from the Si. A 4-fold site of O is empty, 1.29 Å from the O and 2.39 Å from the Si. The two empty sites are 2.18 Å apart. Those two atoms are 1.64 Å apart.", "relaxation_energy_eV": {"HSE06": 1.01, "DD-r²SCAN": 1.23, "HISS": 1.32, "r²SCAN": 0.45}, "phonon_energy_meV": {"HSE06": 22, "DD-r²SCAN": 21, "HISS": 21, "r²SCAN": 21}, "Huang_Rhys_factor": {"HSE06": 39.0, "DD-r²SCAN": 51.0, "HISS": 56.0, "r²SCAN": 14.0}}, {"charge": -2, "net_spin_μB": 0, "structure_in_HSE06": "One Si lies 0.55 Å from a 6-fold site of In, with 4 O at 1.63 to 1.68 Å. A 6-fold site of In is empty, 3.37 Å from the Si.", "relaxation_energy_eV": {"HSE06": 1.8, "DD-r²SCAN": 1.75, "HISS": 1.79, "r²SCAN": 1.54}, "phonon_energy_meV": {"HSE06": 32, "DD-r²SCAN": 30, "HISS": 30, "r²SCAN": 32}, "Huang_Rhys_factor": {"HSE06": 53.0, "DD-r²SCAN": 53.0, "HISS": 56.0, "r²SCAN": 45.0}}], "electron_capture": {"reaction": "Si_In–v_In(-1) + e⁻ → Si_In–v_In(-2)", "centre": "repulsive", "energy_released_eV": {"HSE06": 1.03, "DD-r²SCAN": 1.4, "HISS": 1.49, "r²SCAN": 0.75}, "barrier_on_the_curves_eV": {"HSE06": 0.07, "DD-r²SCAN": 0.02, "HISS": 0.01, "r²SCAN": 0.08}, "Marcus's_barrier_eV": {"HSE06": 0.02, "DD-r²SCAN": 0.0, "HISS": 0.0}, "absorbed_light_that_frees_the_carrier_eV": {"HSE06": 2.04, "DD-r²SCAN": 2.63, "HISS": 2.81, "r²SCAN": 1.21}, "doubts_on_the_cross_section": "In DD-r²SCAN the curves cross close to the minimum at which the coupling was taken, where a coupling that is linear in the move vanishes, so the cross-section may be off tenfold or more, mostly by being too small.", "direct_multiphonon_cross_section_at_300_K_cm²": {"HSE06": 5.1e-17, "DD-r²SCAN": 1e-16, "r²SCAN": 5.1e-17}, "its_range_among_the_hybrids_in_decades": 0.3, "in_HSE06": {"coupling_eV_per_u½Å": 0.12, "coupling_taken_at": "Si_In–v_In(-1)", "Sommerfeld_factor_at_300_K": 0.035, "coefficient_at_300_K_cm³_per_s": 1.3e-09, "cross_section_cm²": {"150 K": 3.8e-18, "450 K": 1.4e-16}, "its_activation_energy_near_300_K_eV": 0.08}}, "hole_capture": {"reaction": "Si_In–v_In(-2) + h⁺ → Si_In–v_In(-1)", "centre": "attractive", "energy_released_eV": {"HSE06": 1.57, "DD-r²SCAN": 2.12, "HISS": 2.05, "r²SCAN": 0.92}, "barrier_rests_on_an_extended_curve_in": "HSE06, DD-r²SCAN, HISS and r²SCAN", "barrier_on_the_curves_eV": {"HSE06": 0.08, "r²SCAN": "0.0 to 0.1, by where the extension begins"}, "Marcus's_barrier_eV": {"HSE06": 0.01, "DD-r²SCAN": 0.07, "HISS": 0.04}, "emitted_light_eV": {"HSE06": 0.56, "DD-r²SCAN": 0.89, "HISS": 0.73, "r²SCAN": 0.46}, "its_width_at_0_K_eV": {"DD-r²SCAN": 0.39, "HISS": 0.41}, "doubts_on_the_cross_section": "A value over 8.5e-15 cm² passes what s-wave scattering allows at 300 K, so it only shows that the capture is very fast.", "direct_multiphonon_cross_section_at_300_K_cm²": {"HSE06": 4.2e-14, "DD-r²SCAN": 1.1e-16, "HISS": 2e-15}, "its_range_among_the_hybrids_in_decades": 2.6, "in_HSE06": {"coupling_eV_per_u½Å": 0.0054, "coupling_taken_at": "Si_In–v_In(-1)", "Sommerfeld_factor_at_300_K": 65.0, "coefficient_at_300_K_cm³_per_s": 2.2e-07, "cross_section_cm²": {"150 K": 5.5e-14, "450 K": 3.9e-14}, "its_activation_energy_near_300_K_eV": -0.01}}, "agreement_between_methods": {"the_level_lies": {"in the gap's upper half": "HSE06, DD-r²SCAN, HISS and r²SCAN"}, "the_lower_barrier_on_the_curves_is": {"neither, within 0.05 eV or both too high": "HSE06", "the electron's": "DD-r²SCAN and HISS"}, "the_electron's_capture_is": {"not inverted": "HSE06, DD-r²SCAN, HISS and r²SCAN"}, "the_hole's_capture_is": {"inverted": "HSE06, DD-r²SCAN, HISS and r²SCAN"}, "range_of_λ_among_the_hybrids_as_percent_of_its_mean": 10}, "atoms_in_HSE06": {"orbital_that_takes_the_carrier": "By Löwdin's projections at x = 0.5 and one k-point, which can make like atoms differ, it has 66% on O5 (mostly p) and 18% on O1 (mostly p), and 2% on the half of the atoms that is furthest from the defect.", "bonds_and_near_distances_that_change_most_Å_from_-1_to_-2": ["O1–In2 3.043 → 2.261", "O1–O6 3.936 → 3.355", "O1–O5 2.20 → 2.69", "O1–O8 4.784 → 4.374", "In3–O3 2.482 → 2.793", "O1–O9 5.527 → 5.219", "O4–In4 2.463 → 2.330", "O5–In1 2.223 → 2.105", "O4–In2 2.269 → 2.377", "In2–O12 2.146 → 2.243"], "shortest_distances_between_a_vacancy's_neighbours_Å": ["O–O 2.70 → 2.66 (2.83 in the perfect crystal)", "O–O 3.09 → 3.10 (2.83 in the perfect crystal)", "O–O 3.10 → 3.09 (2.83 in the perfect crystal)", "O–O 3.11 → 3.11 (2.83 in the perfect crystal)", "O–O 3.36 → 3.42 (2.83 in the perfect crystal)", "O–O 3.94 → 3.36 (2.83 in the perfect crystal)"], "columns": "atom | place at x = 0, in Å from the defect's middle | move to x = 1, in Å | moments at x = 0 and 1, in μB | Bader charges likewise", "nearest_atoms": ["Si1 | 1.31 0.71 -0.72 | 0.01 -0.10 0.07 | 0.01 0.00 | 3.28 3.27", "O1 | 0.27 -0.53 -0.95 | 0.02 -0.15 0.61 | 0.26 0.00 | -1.39 -1.51", "O2 | 0.65 1.92 0.14 | 0.06 -0.01 -0.03 | 0.01 0.00 | -1.54 -1.54", "O3 | 2.27 1.32 -1.95 | -0.15 -0.16 -0.08 | 0.00 0.00 | -1.55 -1.54", "O4 | 2.40 -0.16 0.21 | 0.19 0.03 -0.08 | 0.01 0.00 | -1.50 -1.51", "In1 | -1.29 -1.88 -1.49 | 0.10 0.07 0.02 | 0.00 0.00 | 2.00 1.98", "O5 | -0.10 -0.91 -3.09 | 0.04 0.01 0.10 | 0.66 0.00 | -0.88 -1.30", "O6 | 0.21 -0.49 2.98 | -0.04 0.01 0.02 | 0.00 0.00 | -1.27 -1.28", "In2 | 1.39 -1.58 1.67 | -0.15 0.07 -0.14 | 0.00 0.00 | 1.94 1.97", "O7 | -2.70 1.75 -0.06 | 0.00 0.00 0.02 | 0.00 0.00 | -1.28 -1.28", "O8 | -2.85 -0.83 2.66 | -0.02 0.00 0.02 | 0.00 0.00 | -1.29 -1.29", "O9 | -2.45 2.21 3.00 | -0.01 0.01 0.01 | 0.00 0.00 | -1.29 -1.29", "O10 | -0.41 2.13 -2.39 | -0.07 0.01 -0.03 | 0.00 0.00 | -1.30 -1.31", "O11 | -2.15 -2.92 0.13 | 0.01 0.01 -0.01 | 0.00 0.00 | -1.32 -1.32", "In3 | 3.81 3.17 -1.34 | 0.05 0.05 0.03 | 0.00 0.00 | 1.96 1.94", "In4 | 3.84 -1.95 -0.69 | -0.01 0.02 0.01 | 0.00 0.00 | 1.97 1.97", "O12 | 2.97 -0.79 2.89 | -0.06 -0.01 -0.04 | 0.00 0.00 | -1.32 -1.32", "O13 | -2.71 1.95 5.74 | -0.01 0.00 0.01 | 0.00 0.00 | -1.32 -1.32", "O14 | -2.28 -0.80 -4.95 | -0.03 -0.03 -0.03 | 0.02 0.00 | -1.31 -1.32"]}, "curves_in_HSE06": {"columns": "x | Q in u½Å | the cell's energy in eV above its own minimum, of Si_In–v_In(-1) | of Si_In–v_In(-2). Brackets mark a point that the curve leaves out, as one charge's electrons are changing their state there or before it, and a dash one that wasn't obtained.", "points": ["-1.11 | -5.23 | 2.616 | –", "-0.86 | -4.05 | 1.433 | (4.348)", "-0.61 | -2.86 | 0.641 | (3.539)", "-0.35 | -1.64 | 0.187 | (2.684)", "0.00 | 0.00 | 0.000 | 1.573", "0.17 | 0.79 | 0.033 | 1.132", "0.33 | 1.58 | 0.124 | 0.763", "0.50 | 2.37 | 0.259 | 0.460", "0.67 | 3.15 | 0.433 | 0.224", "0.83 | 3.94 | 0.642 | 0.062", "1.00 | 4.73 | (0.787) | 0.000", "1.26 | 5.95 | (0.986) | 0.215", "1.41 | 6.69 | (1.414) | 0.657", "1.56 | 7.40 | (2.203) | 1.468", "1.70 | 8.04 | – | 2.680"]}, "host_crystal": {"primitive_cell_Å": ["5.0785 5.0785 5.0785", "5.0785 -5.0785 -5.0785", "-5.0785 5.0785 -5.0785"], "supercell_matrix": [[-1, 1, 0], [-1, -1, -2], [-1, -2, -1]], "nearest_image_Å": 14.4, "means_over_directions_in_r²SCAN": {"optical_permittivity": 4.31, "static_permittivity": 10.5, "mean_longitudinal_optical_phonon_meV": 70}, "masses_of_one_band_and_valley_in_HSE06": {"electron": {"density_of_states": 0.22, "harmonic_mean": 0.22}, "hole": {"density_of_states": 5.0, "harmonic_mean": 4.4}}}, "notes_on_the_results": {"notes_with_values_in_HSE06_unless_they_name_another_method": ["Si_In–v_In(-1) is never the lowest charge (a negative U), by at least 0.36 eV: +1 and -2 are equal at 1.93 eV from the valence band's edge, though their lowest states and its own aren't all on one kind of site.", "In HSE06 and r²SCAN the carrier changes its orbital on the defect between the minima. The curves keep to one orbital, so barriers beyond that change are less sure.", "In HSE06, DD-r²SCAN and HISS an atom moves by over 0.6 Å, so one straight vibration describes the change only roughly."]}, "run_times": ["HSE06 relaxation and search for lower electronic states in our DFT code, 3 runs (159 atoms): 25 to 38 s each on one H100.", "HSE06 in our DFT code: both charges' relaxations, the points of both curves, and the searches for lower electronic states (159 atoms): 275 s on one H100.", "HSE06 relaxation of the perfect supercell, and band edges in the primitive cell, in our DFT code (160 atoms): 18 s on one H200.", "HSE06 electron–phonon couplings with the band edges in our DFT code (159 atoms): 251 s on one H100.", "DD-r²SCAN in our DFT code: both charges' relaxations, the points of both curves, and the searches for lower electronic states (159 atoms): 384 s on one H100.", "DD-r²SCAN relaxation of the perfect supercell, and band edges in the primitive cell, in our DFT code (160 atoms): 17 s on one H100.", "HISS in our DFT code: both charges' relaxations, the points of both curves, and the searches for lower electronic states (159 atoms): 367 s on one H100.", "HISS relaxation of the perfect supercell, and band edges in the primitive cell, in our DFT code (160 atoms): 38 s on one H200.", "r²SCAN in our DFT code: both charges' relaxations, the points of both curves, and the searches for lower electronic states (159 atoms): 1,381 s on 32 vCPUs (AMD EPYC 9755).", "r²SCAN relaxation of the perfect supercell, and band edges in the primitive cell, in our DFT code (160 atoms): 28 s on 32 vCPUs (AMD EPYC)."]}